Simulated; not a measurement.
{"material": "amorphous SiO₂/largely crystalline HfO₂ with an oxide layer of 50% Ag and 50% Tl", "family": "dipole layers between amorphous silica and largely crystalline hafnia", "design": {"dopant": "Ag", "codopant": "Tl", "share": 50}, "added_cations_1e14_per_cm2": {"Ag": 3.63, "Tl": 3.63}, "method": "Learned potentials made this structure. NEP89 quenched the two films, and PET-MAD relaxed them, and then, with every mass set to 25 u, melted the middle of the stack at 5000 K, held it at 3200 K for 4.5 ps, cooled it to 1400 K in 9 ps and then to 100 K, and relaxed it. r²SCAN at 500 eV (PAW, Γ point, dipole correction) then relaxed it for up to 12 steps, towards 0.12 eV/Å. Atoms tagged 0 stayed where the potentials put them, and those tagged 2 moved as one body. The undoped stacks' and crystalline oxides' values were calculated beforehand in the DFT code, with the same PAW files. A threshold shift is the vacuum step of a blank, which is the same stack with a layer of HfO₂, less this stack's.", "check_against_measurements": "This method missed its check: for six elements, differences between mean shifts were 0.32 V off, where 0.25 was allowed and predicting no change gives 0.44. That supports a large change's direction, and not its size. The other quantities are unchecked. No measured shift was compared for Ag. No measured shift was compared for Tl.", "limits": "There is no silicon channel, gate metal or fixed charge, and the layer was put at the interface by hand. The potentials have no explicit long-range electrostatics. PET-MAD's energies favour large dipoles more than r²SCAN's do, so it probably exaggerates differences between layers. The slab's free faces can set its gap. The melt's height is fixed by an assumed volume for each oxide, which the added thickness mostly repeats.", "note": "This is one small glass. Its step scatters from glass to glass by 0.6 to 1.2 V, depending on the layer, so only the mean of many is a prediction. A state's shares are as the DFT code divides it among the atoms, and another division would give other shares.", "zero_of_the_shifts": "The blank only adds HfO₂ to HfO₂, which should shift nothing, yet its vacuum step lies 0.26 ± 0.05 V from that of the stack with no layer, for an unknown cause. So the zero of these shifts is unsure by about that much, and those from the blank were mostly more negative than the measured ones.", "threshold_shift_of_all_cells_V": {"mean": -0.949, "standard_error": 0.081, "cells": 123, "mean_from_the_stack_with_no_layer": -0.672}, "r2SCAN": {"vacuum_step_hafnia_less_silica_eV": -0.589, "slab_gap_eV": 2.741, "highest_filled_state_shares": {"O": 0.4, "Si": 0.02, "Hf": 0.0, "Ag": 0.55, "Tl": 0.02}, "lowest_empty_state_shares": {"O": 0.31, "Si": 0.02, "Hf": 0.04, "Ag": 0.28, "Tl": 0.35}, "threshold_shift_V": -0.377, "largest_force_left_eV_per_angstrom": 0.12, "dopants": {"Ag": {"effective_coordination_number": 2.46, "oxygen_bond_angstrom": 2.241, "share_of_its_oxygens_on_Si": 1.0, "share_of_its_oxygens_on_Hf": 0.25}, "Tl": {"effective_coordination_number": 4.21, "oxygen_bond_angstrom": 2.765, "share_of_its_oxygens_on_Si": 0.82, "share_of_its_oxygens_on_Hf": 0.27}}, "Si_O_Si_bridges": 42, "oxygens_on_one_Si": 12, "O_O_bonds": 0}, "HSE06_on_that_structure": {"vacuum_step_hafnia_less_silica_eV": -0.639, "slab_gap_eV": 3.729}, "structure_from_the_learned_potentials": {"cell_angstrom": [10.5, 10.5, 29.0], "elements": "O Si Si Si O O O Si O O O O O O O Si O O Si Si O O Si O O Si O O Si O Si O Si O Si O O O Si O O O O O Si Si O O O Si O O O O Si O O Si O O O O O Si O Si O Si Si Si O O O O Hf O O O Hf Hf O Hf O Hf Hf O O Hf O O O O Hf O O O O Hf Hf O O O Hf O O Hf O O O O Hf O Hf Hf O O Hf Hf Hf O O O O O O O O O Hf O O Hf Hf Hf Hf O O O O Hf O O O O Ag O Ag Tl Tl Ag O Tl O Tl Ag O", "tags": "000101011001010100111011011100010111100000010000100101010111101011000101121212111112222212121112122222221121222112121211212212111121221211222111111111111111", "positions_angstrom": [[7.743, 0.365, 5.718], [9.655, 6.299, 8.337], [7.18, 1.645, 6.593], [0.144, 9.721, 12.657], [1.966, 5.513, 5.92], [2.304, 3.578, 9.736], [10.245, 7.582, 7.552], [2.1, 8.963, 10.458], [2.402, 1.507, 11.084], [6.762, 8.245, 5.524], [7.498, 1.3, 8.171], [8.915, 2.959, 13.235], [8.402, 5.485, 7.686], [5.001, 0.684, 11.642], [0.429, 5.288, 8.258], [0.948, 3.212, 14.926], [3.124, 0.401, 6.944], [3.268, 7.054, 7.682], [5.105, 6.031, 16.566], [8.649, 4.05, 14.533], [5.222, 8.508, 10.985], [9.973, 4.476, 5.966], [4.29, 7.175, 11.079], [3.516, 4.187, 19.437], [5.882, 6.712, 7.511], [1.992, 0.461, 14.67], [10.225, 0.815, 12.536], [7.106, 10.145, 10.319], [1.796, 0.036, 7.814], [5.55, 1.588, 6.394], [4.544, 6.226, 8.269], [0.627, 9.166, 11.161], [3.195, 3.532, 8.361], [9.388, 6.609, 9.876], [10.288, 2.441, 12.467], [10.099, 4.02, 15.323], [6.668, 9.582, 12.925], [1.057, 1.199, 8.709], [6.973, 10.341, 8.72], [4.412, 6.795, 5.384], [4.245, 4.676, 7.887], [9.366, 8.758, 5.532], [4.045, 2.17, 8.47], [4.795, 6.251, 9.845], [7.913, 9.271, 6.113], [8.308, 4.665, 6.289], [7.144, 5.593, 5.485], [2.264, 9.379, 8.86], [7.614, 3.652, 15.719], [2.872, 6.86, 6.105], [5.365, 10.351, 8.362], [2.7, 7.456, 10.623], [7.734, 9.245, 7.761], [3.009, 9.666, 11.595], [6.051, 6.814, 5.899], [0.081, 2.703, 10.858], [7.751, 3.126, 6.263], [5.983, 9.849, 11.507], [0.99, 3.287, 13.245], [0.932, 9.195, 17.958], [1.264, 9.728, 13.867], [1.903, 3.441, 7.349], [9.424, 8.841, 13.184], [0.908, 4.65, 6.826], [2.124, 3.882, 15.79], [3.417, 0.658, 11.997], [0.64, 10.018, 6.843], [0.274, 8.526, 6.352], [4.538, 0.976, 7.512], [1.417, 2.208, 10.015], [1.712, 7.989, 5.714], [4.411, 6.43, 12.48], [5.87, 5.146, 17.748], [2.238, 5.787, 21.795], [10.046, 2.244, 19.435], [10.211, 2.292, 21.588], [6.166, 9.447, 18.073], [2.239, 9.287, 21.798], [4.763, 2.365, 19.439], [4.808, 5.721, 19.519], [0.911, 2.227, 17.915], [9.975, 5.777, 19.378], [0.891, 7.54, 19.956], [3.705, 9.286, 23.195], [6.369, 0.543, 22.093], [7.484, 2.294, 21.796], [4.956, 5.792, 21.611], [6.369, 7.541, 22.093], [1.041, 5.812, 17.983], [5.0, 0.54, 23.568], [4.85, 5.241, 15.228], [7.815, 4.043, 23.612], [10.06, 9.297, 19.446], [6.188, 2.253, 17.976], [8.475, 5.884, 17.782], [7.482, 9.292, 21.798], [3.656, 0.576, 19.628], [3.704, 2.286, 23.195], [8.961, 2.291, 23.176], [10.254, 7.541, 23.542], [7.813, 0.544, 23.611], [10.21, 5.79, 21.588], [3.704, 5.786, 23.193], [4.956, 9.292, 21.612], [3.751, 6.316, 17.496], [2.276, 0.478, 18.086], [2.556, 7.536, 23.611], [8.87, 0.506, 19.829], [2.557, 4.036, 23.611], [5.0, 7.538, 23.568], [1.125, 0.536, 22.076], [6.067, 4.05, 19.988], [2.212, 7.576, 18.388], [1.125, 4.036, 22.073], [3.428, 2.305, 17.828], [2.556, 0.536, 23.616], [7.59, 3.878, 17.808], [8.961, 5.79, 23.175], [2.046, 3.886, 18.021], [0.863, 3.984, 19.842], [10.255, 4.038, 23.544], [6.15, 7.297, 16.451], [10.252, 0.541, 23.544], [5.0, 4.04, 23.569], [6.176, 7.435, 19.763], [4.957, 2.293, 21.612], [6.127, 0.615, 20.001], [3.408, 9.186, 18.016], [4.746, 9.304, 19.496], [3.615, 7.446, 19.842], [2.239, 2.285, 21.797], [7.452, 7.711, 18.164], [1.124, 7.537, 22.073], [8.96, 9.29, 23.176], [7.436, 0.555, 18.435], [7.484, 5.792, 21.796], [2.661, 0.182, 16.067], [8.879, 4.017, 19.433], [7.815, 7.541, 23.61], [6.369, 4.042, 22.094], [10.21, 9.291, 21.588], [3.117, 0.999, 13.561], [0.914, 0.517, 19.86], [8.367, 5.5, 13.897], [3.034, 5.271, 13.858], [8.632, 9.358, 17.84], [6.23, 8.387, 14.623], [0.65, 5.712, 11.261], [4.872, 2.639, 15.469], [6.377, 5.936, 13.245], [0.836, 1.588, 15.021], [9.832, 7.157, 15.176], [8.694, 2.09, 17.832], [8.157, 0.254, 14.528], [8.402, 7.602, 11.573], [8.912, 7.555, 19.634]]}, "structure_after_r2SCAN": {"cell_angstrom": [10.5, 10.5, 29.0], "elements": "O Si Si Si O O O Si O O O O O O O Si O O Si Si O O Si O O Si O O Si O Si O Si O Si O O O Si O O O O O Si Si O O O Si O O O O Si O O Si O O O O O Si O Si O Si Si Si O O O O Hf O O O Hf Hf O Hf O Hf Hf O O Hf O O O O Hf O O O O Hf Hf O O O Hf O O Hf O O O O Hf O Hf Hf O O Hf Hf Hf O O O O O O O O O Hf O O Hf Hf Hf Hf O O O O Hf O O O O Ag O Ag Tl Tl Ag O Tl O Tl Ag O", "tags": "000101011001010100111011011100010111100000010000100101010111101011000101121212111112222212121112122222221121222112121211212212111121221211222111111111111111", "positions_angstrom": [[7.743, 0.365, 5.718], [9.655, 6.299, 8.337], [7.18, 1.645, 6.593], [0.107, 9.471, 12.433], [1.966, 5.513, 5.92], [2.312, 3.606, 9.729], [10.245, 7.582, 7.552], [2.121, 8.819, 10.381], [2.45, 1.48, 10.945], [6.762, 8.245, 5.524], [7.498, 1.3, 8.171], [8.961, 2.668, 13.012], [8.402, 5.485, 7.686], [5.007, 0.634, 11.466], [0.429, 5.288, 8.258], [1.086, 2.828, 14.645], [3.124, 0.401, 6.944], [3.268, 7.054, 7.682], [5.502, 5.397, 16.054], [8.81, 3.736, 14.312], [5.271, 8.453, 10.945], [9.973, 4.476, 5.966], [4.355, 7.109, 11.065], [4.002, 3.549, 18.96], [5.882, 6.712, 7.511], [2.04, 0.115, 14.388], [10.259, 0.56, 12.222], [7.151, 10.109, 10.302], [1.796, 0.036, 7.814], [5.55, 1.588, 6.394], [4.544, 6.226, 8.269], [0.611, 8.866, 10.984], [3.195, 3.532, 8.361], [9.36, 6.587, 9.871], [10.305, 2.181, 12.239], [10.282, 3.688, 15.076], [6.614, 9.609, 12.912], [1.057, 1.199, 8.709], [6.973, 10.341, 8.72], [4.412, 6.795, 5.384], [4.245, 4.676, 7.887], [9.366, 8.758, 5.532], [4.045, 2.17, 8.47], [4.872, 6.199, 9.828], [7.913, 9.271, 6.113], [8.308, 4.665, 6.289], [7.144, 5.593, 5.485], [2.264, 9.379, 8.86], [7.799, 3.194, 15.423], [2.872, 6.86, 6.105], [5.365, 10.351, 8.362], [2.774, 7.344, 10.575], [7.734, 9.245, 7.761], [2.997, 9.595, 11.471], [6.051, 6.814, 5.899], [0.037, 2.626, 10.683], [7.751, 3.126, 6.263], [6.001, 9.814, 11.459], [1.064, 2.937, 12.989], [1.355, 8.542, 17.436], [1.28, 9.425, 13.572], [1.903, 3.441, 7.349], [9.376, 8.635, 12.999], [0.908, 4.65, 6.826], [2.377, 3.412, 15.392], [3.431, 0.585, 11.82], [0.64, 10.018, 6.843], [0.274, 8.526, 6.352], [4.538, 0.976, 7.512], [1.437, 2.219, 9.949], [1.712, 7.989, 5.714], [4.495, 6.363, 12.462], [6.234, 4.541, 17.258], [2.742, 5.13, 21.252], [10.475, 1.625, 18.93], [10.715, 1.635, 21.045], [6.602, 8.809, 17.517], [2.743, 8.631, 21.255], [5.203, 1.701, 18.914], [5.223, 5.116, 19.007], [1.338, 1.62, 17.444], [10.425, 5.163, 18.881], [1.346, 6.902, 19.428], [4.209, 8.63, 22.652], [6.873, -0.113, 21.55], [7.988, 1.638, 21.253], [5.46, 5.136, 21.068], [6.873, 6.885, 21.551], [1.46, 5.192, 17.486], [5.504, -0.116, 23.025], [5.219, 4.6, 14.718], [8.319, 3.387, 23.069], [10.501, 8.65, 18.919], [6.58, 1.562, 17.447], [8.874, 5.24, 17.346], [7.986, 8.636, 21.255], [4.129, -0.07, 19.142], [4.208, 1.629, 22.652], [9.465, 1.635, 22.633], [10.758, 6.885, 23.0], [8.317, -0.112, 23.068], [10.714, 5.134, 21.045], [4.208, 5.13, 22.65], [5.46, 8.635, 21.069], [4.13, 5.692, 16.946], [2.69, -0.142, 17.655], [3.06, 6.879, 23.069], [9.334, -0.145, 19.276], [3.061, 3.38, 23.068], [5.504, 6.881, 23.026], [1.629, -0.12, 21.533], [6.608, 3.395, 19.395], [2.643, 6.954, 17.849], [1.629, 3.38, 21.53], [3.844, 1.678, 17.344], [3.06, -0.12, 23.073], [7.929, 3.278, 17.535], [9.465, 5.134, 22.633], [2.485, 3.275, 17.573], [1.344, 3.361, 19.34], [10.759, 3.382, 23.001], [6.54, 6.663, 15.954], [10.756, -0.115, 23.001], [5.504, 3.384, 23.026], [6.625, 6.801, 19.237], [5.461, 1.637, 21.069], [6.609, -0.058, 19.462], [3.846, 8.577, 17.491], [5.205, 8.662, 18.956], [4.057, 6.813, 19.306], [2.743, 1.629, 21.254], [7.892, 7.067, 17.651], [1.628, 6.881, 21.53], [9.464, 8.634, 22.633], [7.886, -0.087, 17.892], [7.988, 5.135, 21.254], [2.828, -0.353, 15.651], [9.36, 3.403, 19.028], [8.319, 6.884, 23.067], [6.873, 3.386, 21.551], [10.714, 8.635, 21.045], [3.118, 0.848, 13.376], [1.374, -0.137, 19.346], [8.567, 5.203, 13.692], [3.182, 4.983, 13.714], [9.078, 8.7, 17.289], [6.352, 8.088, 14.373], [0.521, 5.69, 11.346], [5.307, 2.005, 15.006], [6.548, 5.658, 13.001], [0.888, 1.213, 14.786], [10.22, 6.788, 14.824], [9.086, 1.531, 17.383], [8.314, 0.002, 14.461], [8.134, 7.471, 11.479], [9.349, 6.941, 19.129]]}, "run_times": ["melt and quench of 2 cells with the learned potential PET-MAD, 64 runs (156 atoms): 1,989 to 6,281 s each on 4 vCPUs (AMD EPYC, Intel Xeon).", "r²SCAN relaxation, 124 runs (156 atoms): 122 to 889 s each on 16 vCPUs (AMD EPYC, Intel Xeon).", "HSE06 single point, 4 runs (156 atoms): 450 to 810 s each on 16 vCPUs (AMD EPYC, Intel Xeon)."]}